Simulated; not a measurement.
{"formula": "CuRuF5", "space_group": "Imm2", "property": "piezoelectric response", "method": {"name": "PBEsol+U (U = 7 eV on Cu and 3.5 eV on Ru), from the Berry phases and stresses of strained cells, the Born charges and the vibrations at Γ, at 0 K", "program": "dft", "known_error": "In our tests of r²SCAN on three crystals like wurtzite, d₃₃ was 2 to 20% from the measured one, and a soft crystal's coefficients, or those whose electrons' and atoms' parts largely cancel, can be much further off; none of those tests was on a magnet or was in PBEsol+U."}, "notes": ["HSE06, or a U, can also open a gap in a crystal that is really a metal, and an insulator's response then doesn't apply to it.", "The remaining notes are on the crystal's structure and ground state.", "Without a U, r²SCAN can turn an insulating oxide or halide with moments into a metal.", "r²SCAN can give a metal moments that are too large, or that the real one lacks, and can choose the wrong order."], "caution": "Some of these results are doubtful; see the notes after them.", "structure": {"cell": {"a": 6.435, "b": 7.603, "c": 3.934}, "sites": [["Cu", "2a", 0, 0, 0], ["Ru", "2b", 0, 0.5, 0.0635], ["F", "2b", 0, 0.5, 0.5636], ["F", "4c", 0.199, 0, 0.5611], ["F", "4d", 0, 0.2446, 0.0835]], "relaxed_in": "r²SCAN", "starting_structure": "a calculated one from the Alexandria database"}, "values": {"largest_longitudinal_e_C_per_m2": 0.0, "largest_longitudinal_d_pC_per_N": 0.0, "largest_shear_d_pC_per_N": 0.0, "size_of_hydrostatic_d_pC_per_N": 0.0, "largest_longitudinal_g_mV_m_per_N": 0.0, "largest_thickness_coupling_k2_percent": 0.0, "largest_shear_thickness_coupling_k2_percent": 0.0, "largest_clamped_film_e31f_C_per_m2": 0.0, "largest_harvesting_figure_GPa": 0.0, "e_C_per_m2": null, "d_pC_per_N": null}, "ground_state": {"method": "r²SCAN", "program": "dft", "energy_above_hull_meV_per_atom": 90, "magnetic_order": "ferromagnetic"}, "notes_on_the_results": {"notes": ["Those differ slightly, which adds to the error of any difference between the runs, and can by itself fail a check.", "In r²SCAN the gap is under 0.3 eV, so the crystal was relaxed again in PBEsol+U, with a U of 7 eV on Cu and 3.5 eV on Ru. These results are for that crystal, and the structure that is given is the one from which it began. The new cell is 4.5% larger, with the space group Immm, and its gap on the k-mesh is 0.68 eV. Any axes, sites and symmetries in these results are that group's.", "As relaxed in PBEsol+U, the crystal isn't piezoelectric, since the crystal has an inversion centre.", "The crystal has no gap in r²SCAN, and a separate run found one of 0.21 eV in HSE06.", "The remaining notes are on the crystal's structure and ground state.", "The ground state leaves out spin–orbit coupling, which is strong on Ru, and can change or remove the moments, and with them the order and any gap."]}, "run_times": {"this_property": ["PBEsol+U single point, 4 runs (7 atoms, spin-polarised): from 7 s (45 k-points, light settings) to 27 s (360 k-points) on 4 vCPUs (Intel Xeon), summing to 64 s.", "PBEsol+U search for the lowest filling of the orbitals, 2 runs (7 atoms, 32 k-points, spin-polarised, light settings): 12 s to 3.9 min each on 4 vCPUs (Intel Xeon).", "PBEsol+U relaxation, 2 runs (7 atoms, spin-polarised): 19 s (360 k-points, 2 steps) and 71 s (400 k-points, 13 steps) on 16 vCPUs (Intel Xeon).", "PBEsol+U relaxation (7 atoms, 192 k-points, spin-polarised, 6 steps): 37 s on 4 vCPUs (Intel Xeon).", "PBEsol+U single point (7 atoms, 45 k-points, spin-polarised, light settings): 10 s on 4 vCPUs (Intel Xeon).", "PBEsol+U single point with band energies (7 atoms, 360 k-points, bands at 231 k-points, spin-polarised): 17 s on 16 vCPUs (Intel Xeon).", "PBEsol+U single point with band energies, 2 runs (7 atoms, 360 k-points, spin-polarised): 24 s (bands at 15 k-points) and 26 s (bands at 31 k-points) on 4 vCPUs (Intel Xeon).", "Together these used 56 vCPU-minutes."]}}